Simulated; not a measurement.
{"formula": "NaP3O8", "space_group": "C2/m", "property": "effective masses", "method": {"name": "r²SCAN without spin–orbit coupling or phonons, as the bare bands' conductivity masses, averaged over each edge's carriers at 300 K", "program": "The DFT code and BoltzTraP2 26.3.1", "known_error": "In our tests against HSE06 with spin–orbit coupling, r²SCAN's mean masses were 8% off for the electrons of 12 semiconductors and 13% off for the holes of nine, which were mostly too light."}, "notes": ["A carrier's mass is the harmonic mean over directions.", "The distance to the next band is the least at one k-point, among the states within 0.1 eV of the edge.", "Coordinates of k are in the reciprocal axes of the conventional cell.", "The remaining notes are on the crystal's structure and ground state.", "The gap in r²SCAN is typically 20 to 30% too narrow, by our tests."], "values": {"electron_mass_mₑ": 0.78, "electron_masses_by_direction_mₑ": {"along b": 0.44, "at 7° from [10−1]": 1.2, "at 4° from [101]": 1.3}, "electron_density_of_states_mass_mₑ": 0.84, "effective_density_of_conduction_states_at_300_K_per_cm3": 1.9e+19, "conduction_bottom_at": "Γ", "distance_to_the_next_conduction_band_eV": 1.74, "hole_mass_mₑ": 1.7, "hole_masses_by_direction_mₑ": {"at 14° from [101]": 10, "across that direction": 1.2}, "hole_density_of_states_mass_mₑ": 2.4, "effective_density_of_valence_states_at_300_K_per_cm3": 9.2e+19, "valence_top_at": "zone-boundary point k = (1, 0, 0)", "distance_to_the_next_valence_band_eV": 0.54}, "structure": {"cell": {"a": 7.53, "b": 4.87, "c": 7.235, "beta": 92.34}, "sites": [["Na", "2a", 0, 0, 0], ["P", "2c", 0, 0, 0.5], ["P", "4i", 0.3594, 0, 0.7023], ["O", "4i", 0.2187, 0, 0.5393], ["O", "4i", 0.298, 0, 0.8922], ["O", "8j", 0.0204, 0.2427, 0.3317]], "relaxed_in": "r²SCAN", "starting_structure": "a calculated one from the Open Quantum Materials Database"}, "ground_state": {"method": "r²SCAN", "program": "dft", "energy_above_hull_meV_per_atom": 40, "magnetic_order": "none"}, "run_times": {"this_property": ["r²SCAN single point with band energies (12 atoms, 75 k-points, bands at 115 k-points): 18 s on 4 vCPUs (Intel Xeon).", "r²SCAN single point with band energies, 4 runs (12 atoms, 75 k-points): from 3 s (bands at 259 k-points) to 10 s (bands at 279 k-points) on 16 vCPUs, summing to 30 s.", "BoltzTraP2, band interpolation and Boltzmann transport (12 atoms, 2 bands, 621 irreducible k-points): 9 s on 4 vCPUs (AMD EPYC).", "Together these used 9.8 vCPU-minutes."]}}